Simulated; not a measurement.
{"formula": "TbFe2B2", "space_group": "I4/mmm", "property": "altermagnetism and spin splitting", "method": {"name": "r²SCAN", "program": "our DFT code", "known_error": "Its classing of a given order agreed with a second analysis for all 137 antiferromagnets in our tests, so it is as sure as the calculated order and structure."}, "notes": ["These values belong to the calculated collinear order, which may well not be the real one, and another order would have others.", "The class leaves out the moments of the 4f electrons that are held in the core, and so holds only while those have no order of their own.", "The remaining notes are on the crystal's structure and ground state.", "Tb is calculated as trivalent, with its 4f electrons held in the core, so their moment and levels are left out. Its PAW file is pslibrary's, regenerated with an added f projector that was set by agreement with VASP.", "r²SCAN puts the magnetic metals Cr, Fe and Co too low in energy beside many of their compounds, so one that has been made can seem unstable, most of all where that element is among its competing phases.", "r²SCAN can give a metal moments that are too large, or that the real one lacks, and can choose the wrong order."], "caution": "The crystal's structure or ground state is in some doubt; see the notes after the results.", "structure": {"cell": {"a": 3.488, "c": 9.936}, "sites": [["Tb", "2a", 0, 0, 0], ["Fe", "4d", 0, 0.5, 0.25], ["B", "4e", 0, 0, 0.3602]], "relaxed_in": "r²SCAN", "starting_structure": "a calculated one from the Materials Project"}, "values": {"is_altermagnet_without_4f_moments": false, "largest_spin_moment_within_a_sphere_without_4f_moments_μB": 1.63}, "ground_state": {"method": "r²SCAN", "program": "our DFT code", "energy_above_hull_meV_per_atom": 51, "magnetic_order_without_4f_moments": "antiferromagnetic", "kind_of_order_is_decided_in_this_method": false}, "notes_on_the_results": {"notes": ["In the calculated order, spins are parallel out to 4.93 Å, and opposed in all of the Fe–Fe pairs at 4.97 Å and in none at 5.51 Å. The real crystal's pattern can be another.", "It isn't an altermagnet, since a translation takes one spin's atoms to the other's, which makes the two spins' bands the same at every k-point. None of the orders that were searched is one.", "The remaining notes are on the crystal's structure and ground state.", "The magnetic order is undecided, since the lowest states are too close to rank with confidence."]}}